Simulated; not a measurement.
{"formula": "YbFeB4", "space_group": "Pbam", "property": "magnetic ground state among collinear orders", "method": {"name": "r²SCAN", "program": "dft", "known_error": "On metals of V to Ni other than oxides and halides in our tests, it told rightly whether a magnet has a net moment or is an antiferromagnet in 82 of 96, made strong magnets' net moments 14% too large on average, and gave moments to 13 of 22 that have no magnetic order."}, "notes": ["The moments are spins alone, and a site's is that within a sphere whose radius is about 0.4 of its atom's shortest bond.", "The values with spin–orbit coupling rest on a further run, with no atom moved and the spins started along c. All the others leave it out.", "r²SCAN binds trivalent Yb too weakly, by about 0.6 eV for each Yb atom beyond its usual error, and divalent YbCl₂ by 0.4, in our tests against measurement. It also puts Yb's filled 4f levels too high, which narrows the gap of a compound of divalent Yb or closes it.", "r²SCAN can give a metal moments that are too large, or that the real one lacks, and can choose the wrong order."], "caution": "Some of these results are doubtful; see the notes after them.", "values": {"magnetic_order": "antiferromagnetic", "kind_of_order_is_decided_in_this_method": true, "net_moment_μB_per_formula_unit": 0.0, "site_moments_μB": {"Yb": [0.23, -0.23], "Fe": [1.35, -1.35]}, "with_spin_orbit": {"sizes_of_spin_moments_μB": {"Yb": 0.21, "Fe": 1.36}}, "without_it_on_the_same_k_points": {"sizes_of_spin_moments_μB": {"Yb": 0.23, "Fe": 1.35}}, "list_of_orders": [{"order": "the ground state's order (spins opposed in all of the Fe–Fe pairs at 3.31 Å, none at 4.75 Å and none at 5.85 Å)", "energy_meV_per_magnetic_atom": -33}, {"order": "spins opposed in all of the Fe–Fe pairs at 3.31 Å, 2/3 at 4.75 Å and all at 5.85 Å", "energy_meV_per_magnetic_atom": -22}, {"order": "spins opposed in none of the Fe–Fe pairs at 3.31 Å, 2/3 at 4.75 Å and all at 5.85 Å", "energy_meV_per_magnetic_atom": -21}, {"order": "spins opposed in all of the Fe–Fe pairs at 3.31 Å, 2/3 at 4.75 Å and half at 5.85 Å (0.1 μB on Yb)", "energy_meV_per_magnetic_atom": -14.5}, {"order": "parallel spins (1.0 μB on Fe)", "energy_meV_per_magnetic_atom": 0}]}, "structure": {"cell": {"a": 5.864, "b": 11.35, "c": 3.307}, "sites": [["Yb", "4g", 0.1273, 0.1503, 0], ["Fe", "4g", 0.1291, 0.4155, 0], ["B", "4h", 0.0251, 0.6913, 0.5], ["B", "4h", 0.1133, 0.5471, 0.5], ["B", "4h", 0.1376, 0.9679, 0.5], ["B", "4h", 0.2185, 0.816, 0.5]], "relaxed_in": "r²SCAN", "starting_structure": "a calculated one from the Materials Project"}, "ground_state": {"method": "r²SCAN", "program": "dft", "energy_above_hull_meV_per_atom": 0}, "notes_on_the_results": {"notes": ["By their coarse meshes of k-points, the list's energies can be several meV off.", "One compound that might be among its lowest competing phases, Yb₂FeB₆ (structure by analogy, space group Pbam, with 36 atoms in its primitive cell), went uncalculated, so the energy above the hull may be too low.", "Spins are parallel out to 2.44 Å, and opposed in all of the Fe–Fe pairs at 3.31 Å and in all at 4.11 Å. The spins form alternating (001) layers, 3.3 Å apart.", "This is the lowest state found from 19 collinear starts. The list's distances and energies, per Fe, are from rougher runs with fewer k-points, on the structure relaxed from parallel spins. With the two compared states relaxed and with the full k-points, this state lies 36 meV per Fe below parallel spins. The list leaves out further states, from −13.1 up.", "Spin–orbit coupling takes the ground state's density of states at the Fermi level from 0.33 to 0.55 per eV per atom. So large a change may come from a sharp peak, and is then unreliable."]}}